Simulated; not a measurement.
{"formula": "MgHf3In4", "space_group": "Pmna", "property": "Bader charges", "method": {"name": "r²SCAN, with Bader's analysis of the density", "program": "our DFT code", "known_error": "In our tests on over 100 crystals, our DFT code's and VASP's mean charges of an element differed by 0.01 e in the median, and by about 0.3 e at most, in perchlorates, where our DFT code's match a calculation with all the electrons."}, "notes": ["Sites are numbered by element in the order of the structure's list, and are given only where an element's atoms differ by 0.05 e or more.", "A Bader charge is not an oxidation state: in a salt it's usually smaller, and in an alloy it also counts how the atoms share the space.", "Our own script averages the atoms' charges, and gives any maximum of the density on a bond between two like atoms of a non-metal or metalloid to those atoms.", "Electrons between the atoms, as in an electride, count as an atom's unless the density has a maximum there.", "The values leave out spin–orbit coupling."], "structure": {"cell": {"a": 9.11, "b": 6.134, "c": 6.146}, "sites": [["Mg", "2a", 0, 0, 0], ["Hf", "2c", 0.5, 0.5, 0], ["Hf", "4g", 0.25, 0.255, 0.25], ["In", "2b", 0.5, 0, 0], ["In", "2d", 0, 0.5, 0], ["In", "4g", 0.25, 0.7478, 0.25]], "relaxed_in": "r²SCAN", "starting_structure": "a calculated one from the Alexandria database"}, "values": {"mean_charges_e": {"Mg": 1.47, "Hf": 0.78, "In": -0.95}, "charges_of_unlike_sites_e": {"Hf1": 0.72, "Hf2": 0.8, "In1": -0.83, "In2": -0.91, "In3": -1.03}, "mean_basin_volumes_Å3": {"Mg": 6.9, "Hf": 19.4, "In": 26.7}}, "ground_state": {"method": "r²SCAN", "program": "our DFT code", "energy_above_hull_meV_per_atom": 49, "magnetic_order": "none"}, "run_times": {"this_property": ["Our DFT code, r²SCAN single point with Bader charges (16 atoms, 280 k-points): 44 s on 16 vCPUs (Intel Xeon)."]}}